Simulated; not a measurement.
{"material": "amorphous SiO₂/largely crystalline HfO₂ with an oxide layer of 75% Pr and 25% Gd", "family": "dipole layers between amorphous silica and largely crystalline hafnia", "design": {"dopant": "Pr", "codopant": "Gd", "share": 25}, "added_cations_1e14_per_cm2": {"Gd": 1.81, "Pr": 5.44}, "method": "Learned potentials made this structure. NEP89 quenched the two films, and PET-MAD relaxed them, and then, with every mass set to 25 u, melted the middle of the stack at 5000 K, held it at 3200 K for 4.5 ps, cooled it to 1400 K in 9 ps and then to 100 K, and relaxed it. r²SCAN in VASP at 420 eV (PAW, Γ point, dipole correction) then relaxed it for up to 12 steps, towards 0.12 eV/Å. Atoms tagged 0 stayed where the potentials put them, and those tagged 2 moved as one body. A threshold shift is the vacuum step of a blank, which is the same stack with a layer of HfO₂, less this stack's. The learned potential is poor for open 4f shells, so it melted Y in place of Gd, and only the DFT relaxation tells the two apart. There Gd is trivalent, with its 4f electrons held in the core, so their levels are left out of the gap. The learned potential is poor for open 4f shells, so it melted La in place of Pr, and only the DFT relaxation tells the two apart. There Pr is trivalent, with its 4f electrons held in the core, so their levels are left out of the gap. Our DFT code has no PAW file of Eu, Gd or Yb with 4f in the core, so VASP calculated these cells. The undoped ones are our DFT code's.", "check_against_measurements": "This method missed its check: for six elements, differences between mean shifts were 0.32 V off, where 0.25 was allowed and predicting no change gives 0.44. That supports a large change's direction, and not its size. The other quantities are unchecked. Measured with Gd alone, in other stacks: about −0.35 V from a cap of unknown dose, though +0.11 V without the gate's silicon overlayer (Caraveo-Frescas et al., Applied Physics Letters, 2012). No measured shift was compared for Pr.", "limits": "There is no silicon channel, gate metal or fixed charge, and the layer was put at the interface by hand. The potentials have no explicit long-range electrostatics. PET-MAD's energies favour large dipoles more than r²SCAN's do, so it probably exaggerates differences between layers. The slab's free faces can set its gap. The melt's height is fixed by an assumed volume for each oxide, which the added thickness mostly repeats.", "note": "This is one small glass. Its step scatters from glass to glass by 0.6 to 1.2 V, depending on the layer, so only the mean of many is a prediction. A state's shares are of its weight inside VASP's PAW spheres, and another division would give other shares.", "caution": "Some of these results are doubtful; see the notes after them.", "zero_of_the_shifts": "The blank only adds HfO₂ to HfO₂, which should shift nothing, yet its vacuum step lies 0.26 ± 0.05 V from that of the stack with no layer, for an unknown cause. So the zero of these shifts is unsure by about that much, and those from the blank were mostly more negative than the measured ones.", "threshold_shift_of_all_cells_V": {"mean": -0.551, "standard_error": 0.065, "cells": 128, "mean_from_the_stack_with_no_layer": -0.287}, "r2SCAN": {"vacuum_step_hafnia_less_silica_eV": 0.206, "slab_gap_eV": 3.269, "highest_filled_state_shares": {"O": 0.9, "Si": 0.0, "Hf": 0.1, "Pr": 0.01, "Gd": 0.0}, "lowest_empty_state_shares": {"O": 0.29, "Si": 0.07, "Hf": 0.55, "Pr": 0.09, "Gd": 0.01}, "threshold_shift_V": -0.954, "largest_force_left_eV_per_angstrom": 0.093, "dopants": {"Gd": {"effective_coordination_number": 6.05, "oxygen_bond_angstrom": 2.317, "share_of_its_oxygens_on_Si": 0.0, "share_of_its_oxygens_on_Hf": 1.0}, "Pr": {"effective_coordination_number": 5.56, "oxygen_bond_angstrom": 2.421, "share_of_its_oxygens_on_Si": 0.33, "share_of_its_oxygens_on_Hf": 0.85}}, "Si_O_Si_bridges": 42, "oxygens_on_one_Si": 12, "O_O_bonds": 0}, "structure_from_the_learned_potentials": {"cell_angstrom": [10.5, 10.5, 29.0], "elements": "O Si Si O Si Si O O O O O O O O Si Si O Si O O Si O Si O O O O O O O O O Si Si Si Si O Si O O O O O O O O O Si Si Si O O Si O Si Si Si O O Si O Si O O O O O O O O Si O O O O Hf O Hf Hf O O Hf O O Hf O O O O O O O O O Hf O O O O Hf Hf O Hf Hf Hf O O Hf O Hf O O Hf Hf Hf O Hf O Hf Hf O Hf O O O O O O O O O O O O Hf O O Hf O O Hf Hf O O O Pr Pr O O O O Pr Gd Pr O Pr O Gd O Pr O O O O", "tags": "00111101010010011110101010000111100000111001111110000100010111100000100121211221211121122222111212121221122221222221121211111112212111122221121211111111111111111111", "positions_angstrom": [[3.792, 8.636, 7.507], [7.759, 6.128, 5.774], [9.751, 1.193, 9.289], [5.314, 8.265, 9.877], [0.065, 8.732, 8.82], [2.256, 9.344, 10.958], [2.529, 9.743, 5.578], [3.87, 5.074, 9.668], [0.84, 8.974, 7.381], [9.662, 7.37, 8.84], [9.82, 1.981, 7.91], [0.315, 0.647, 5.89], [1.21, 8.625, 9.94], [5.934, 2.507, 5.484], [5.158, 8.145, 8.248], [6.591, 1.947, 11.698], [6.07, 9.383, 12.244], [3.213, 1.012, 8.926], [1.768, 2.135, 12.341], [5.305, 6.587, 7.866], [1.599, 2.476, 10.75], [7.894, 6.068, 7.385], [2.663, 5.076, 10.778], [7.062, 10.428, 5.438], [6.629, 3.356, 9.091], [6.581, 5.103, 5.326], [7.075, 1.338, 7.636], [5.059, 8.904, 5.2], [7.426, 7.683, 5.365], [3.532, 8.576, 11.717], [6.039, 6.93, 16.101], [6.211, 1.205, 10.288], [7.909, 3.571, 10.046], [0.003, 4.905, 5.913], [1.467, 10.311, 6.663], [2.9, 5.617, 5.707], [6.392, 8.9, 7.506], [5.436, 4.038, 5.791], [1.403, 9.82, 12.22], [1.383, 4.057, 10.517], [8.724, 2.148, 10.115], [0.161, 3.307, 5.76], [8.515, 2.015, 5.587], [5.193, 2.087, 12.476], [3.54, 7.261, 17.405], [0.565, 1.387, 10.213], [2.986, 2.278, 9.928], [6.928, 10.212, 13.364], [6.074, 1.833, 8.792], [7.073, 1.446, 6.017], [10.377, 5.223, 7.512], [4.625, 1.343, 8.215], [3.629, 8.592, 5.871], [8.732, 4.895, 9.625], [6.535, 8.962, 5.867], [9.963, 1.967, 6.29], [4.356, 5.309, 8.131], [3.376, 4.541, 12.227], [9.2, 5.596, 5.192], [4.399, 7.017, 16.067], [3.145, 10.286, 9.958], [5.148, 8.233, 11.527], [9.61, 10.079, 9.12], [1.372, 5.433, 5.239], [4.016, 4.548, 5.12], [2.956, 5.472, 7.332], [5.168, 4.098, 7.406], [2.117, 0.875, 7.736], [8.224, 9.49, 14.027], [3.246, 7.139, 5.299], [9.157, 5.873, 8.365], [7.602, 0.992, 12.533], [4.271, 7.452, 23.88], [6.057, 0.301, 14.596], [0.774, 10.267, 23.835], [2.425, 2.88, 19.41], [2.615, 4.768, 18.42], [0.773, 3.647, 22.345], [4.274, 8.898, 22.358], [4.826, 3.32, 17.245], [6.025, 5.062, 21.864], [10.284, 6.419, 15.921], [9.726, 3.018, 17.926], [4.047, 8.964, 20.118], [4.272, 3.646, 22.347], [6.661, 1.209, 19.41], [5.199, 0.281, 17.15], [6.025, 10.312, 21.874], [0.772, 5.012, 23.82], [7.77, 10.266, 23.835], [7.775, 5.013, 23.82], [2.523, 5.061, 21.864], [8.796, 5.189, 15.137], [8.305, 9.104, 20.12], [9.43, 4.463, 19.386], [7.77, 2.208, 23.876], [0.771, 8.823, 20.164], [7.77, 7.453, 23.879], [5.334, 6.882, 12.4], [6.022, 6.308, 23.45], [5.376, 10.285, 19.076], [4.271, 2.206, 23.878], [0.773, 8.9, 22.36], [8.524, 3.281, 16.191], [1.987, 8.624, 16.337], [2.523, 2.532, 22.063], [9.523, 7.786, 22.069], [7.773, 8.9, 22.359], [9.521, 10.312, 21.879], [5.493, 1.924, 15.971], [6.022, 7.785, 22.067], [2.522, 10.313, 21.876], [9.522, 6.307, 23.45], [9.521, 1.065, 23.459], [2.522, 6.308, 23.45], [0.711, 3.822, 20.183], [9.717, 8.353, 18.931], [0.773, 2.209, 23.875], [7.126, 6.659, 17.996], [6.022, 1.061, 23.457], [6.67, 3.443, 14.963], [2.902, 4.159, 16.559], [8.674, 7.602, 16.857], [7.756, 4.648, 17.7], [9.492, 10.155, 17.914], [1.019, 1.246, 19.55], [1.074, 10.2, 15.412], [9.522, 2.533, 22.065], [4.277, 10.264, 23.832], [4.131, 3.72, 20.237], [4.274, 5.012, 23.821], [4.031, 5.599, 15.272], [8.93, 6.441, 19.2], [7.982, 3.481, 20.222], [2.304, 10.195, 19.757], [9.523, 5.061, 21.863], [6.021, 2.533, 22.064], [7.771, 3.648, 22.346], [2.523, 7.787, 22.068], [3.742, 1.115, 19.488], [3.504, 2.772, 13.066], [2.522, 1.063, 23.458], [5.668, 5.781, 18.996], [0.773, 7.453, 23.879], [2.043, 6.449, 11.21], [6.65, 5.476, 14.187], [7.486, 9.744, 16.461], [0.869, 7.542, 14.744], [0.69, 7.505, 17.443], [9.79, 1.927, 15.331], [6.417, 8.614, 18.268], [8.886, 0.983, 19.898], [0.548, 1.128, 17.095], [2.732, 6.847, 13.318], [3.7, 8.184, 15.127], [3.634, 6.343, 19.738], [1.171, 4.972, 15.906], [6.012, 3.474, 19.109], [2.193, 2.487, 17.41], [10.363, 0.276, 13.613], [7.248, 3.483, 11.564], [2.114, 9.915, 17.798], [7.341, 1.773, 16.791], [3.619, 2.721, 14.977]]}, "structure_after_r2SCAN": {"cell_angstrom": [10.5, 10.5, 29.0], "elements": "O Si Si O Si Si O O O O O O O O Si Si O Si O O Si O Si O O O O O O O O O Si Si Si Si O Si O O O O O O O O O Si Si Si O O Si O Si Si Si O O Si O Si O O O O O O O O Si O O O O Hf O Hf Hf O O Hf O O Hf O O O O O O O O O Hf O O O O Hf Hf O Hf Hf Hf O O Hf O Hf O O Hf Hf Hf O Hf O Hf Hf O Hf O O O O O O O O O O O O Hf O O Hf O O Hf Hf O O O Pr Pr O O O O Pr Gd Pr O Pr O Gd O Pr O O O O", "tags": "00111101010010011110101010000111100000111001111110000100010111100000100121211221211121122222111212121221122221222221121211111112212111122221121211111111111111111111", "positions_angstrom": [[3.792, 8.636, 7.507], [7.759, 6.128, 5.774], [9.738, 1.178, 9.278], [5.343, 8.254, 9.857], [0.063, 8.727, 8.822], [2.298, 9.319, 10.926], [2.529, 9.743, 5.578], [3.897, 5.016, 9.651], [0.84, 8.974, 7.381], [9.657, 7.369, 8.832], [9.82, 1.981, 7.91], [0.315, 0.647, 5.89], [1.197, 8.621, 9.941], [5.934, 2.507, 5.484], [5.158, 8.145, 8.248], [6.587, 1.967, 11.692], [6.134, 9.345, 12.186], [3.224, 0.976, 8.932], [1.627, 2.212, 12.338], [5.305, 6.587, 7.866], [1.559, 2.467, 10.732], [7.894, 6.068, 7.385], [2.648, 5.049, 10.716], [7.062, 10.428, 5.438], [6.659, 3.37, 9.051], [6.581, 5.103, 5.326], [7.075, 1.338, 7.636], [5.059, 8.904, 5.2], [7.426, 7.683, 5.365], [3.562, 8.538, 11.699], [6.151, 6.952, 15.9], [6.214, 1.232, 10.271], [7.921, 3.576, 10.032], [0.003, 4.905, 5.913], [1.467, 10.311, 6.663], [2.9, 5.617, 5.707], [6.392, 8.9, 7.506], [5.436, 4.038, 5.791], [1.491, 9.947, 12.129], [1.384, 4.032, 10.377], [8.734, 2.154, 10.102], [0.161, 3.307, 5.76], [8.515, 2.015, 5.587], [5.186, 2.093, 12.446], [3.644, 7.228, 17.212], [0.574, 1.359, 10.152], [2.999, 2.175, 10.021], [6.984, 10.201, 13.289], [6.071, 1.851, 8.784], [7.073, 1.446, 6.017], [10.377, 5.223, 7.512], [4.625, 1.343, 8.215], [3.629, 8.592, 5.871], [8.737, 4.911, 9.629], [6.535, 8.962, 5.867], [9.963, 1.967, 6.29], [4.356, 5.309, 8.131], [3.319, 4.489, 12.168], [9.2, 5.596, 5.192], [4.514, 7.042, 15.876], [3.208, 10.178, 9.863], [5.179, 8.21, 11.501], [9.589, 10.067, 9.097], [1.372, 5.433, 5.239], [4.016, 4.548, 5.12], [2.956, 5.472, 7.332], [5.168, 4.098, 7.406], [2.117, 0.875, 7.736], [8.304, 9.516, 13.936], [3.246, 7.139, 5.299], [9.157, 5.873, 8.365], [7.631, 0.994, 12.457], [4.382, 7.475, 23.605], [6.102, 0.297, 14.496], [0.884, 10.289, 23.56], [2.543, 2.904, 19.23], [2.701, 4.805, 18.266], [0.884, 3.669, 22.07], [4.384, 8.921, 22.083], [4.954, 3.431, 17.008], [6.136, 5.084, 21.589], [10.373, 6.454, 15.737], [9.833, 3.022, 17.695], [4.164, 8.96, 19.882], [4.383, 3.668, 22.072], [6.855, 1.213, 19.188], [5.356, 0.377, 17.024], [6.136, 10.334, 21.599], [0.883, 5.035, 23.545], [7.881, 10.289, 23.56], [7.886, 5.036, 23.545], [2.634, 5.083, 21.589], [8.904, 5.241, 14.911], [8.41, 9.144, 19.865], [9.556, 4.512, 19.123], [7.881, 2.231, 23.601], [0.899, 8.861, 19.901], [7.881, 7.476, 23.604], [5.379, 6.834, 12.321], [6.132, 6.331, 23.175], [5.529, 10.33, 18.939], [4.381, 2.229, 23.603], [0.884, 8.923, 22.086], [8.639, 3.329, 15.974], [2.083, 8.653, 16.119], [2.634, 2.554, 21.788], [9.634, 7.808, 21.794], [7.883, 8.922, 22.084], [9.632, 10.335, 21.604], [5.606, 1.981, 15.799], [6.132, 7.808, 21.792], [2.633, 10.335, 21.601], [9.632, 6.33, 23.175], [9.632, 1.088, 23.184], [2.633, 6.331, 23.175], [0.801, 3.821, 19.932], [9.825, 8.402, 18.708], [0.883, 2.231, 23.6], [7.26, 6.732, 17.79], [6.133, 1.084, 23.182], [6.788, 3.422, 14.752], [3.017, 4.229, 16.425], [8.78, 7.676, 16.651], [7.944, 4.728, 17.46], [9.615, 10.218, 17.705], [1.166, 1.254, 19.308], [1.12, 10.174, 15.204], [9.632, 2.556, 21.79], [4.387, 10.287, 23.557], [4.258, 3.756, 19.998], [4.384, 5.035, 23.546], [4.148, 5.619, 15.069], [9.08, 6.494, 18.967], [8.147, 3.503, 19.968], [2.443, 10.208, 19.499], [9.634, 5.083, 21.588], [6.131, 2.556, 21.789], [7.882, 3.67, 22.071], [2.634, 7.809, 21.793], [3.886, 1.122, 19.301], [3.454, 2.713, 12.98], [2.633, 1.086, 23.183], [5.83, 5.813, 18.761], [0.883, 7.475, 23.604], [2.066, 6.446, 11.109], [6.734, 5.504, 14.031], [7.588, 9.858, 16.358], [0.989, 7.504, 14.535], [0.791, 7.57, 17.216], [9.893, 2.001, 15.087], [6.512, 8.649, 18.056], [9.078, 1.05, 19.665], [0.696, 1.182, 16.872], [2.819, 6.75, 13.25], [3.798, 8.2, 14.934], [3.802, 6.348, 19.552], [1.269, 5.014, 15.75], [6.156, 3.488, 18.89], [2.357, 2.543, 17.242], [10.362, 0.334, 13.487], [7.246, 3.5, 11.537], [2.303, 9.956, 17.536], [7.456, 1.844, 16.599], [3.661, 2.739, 14.849]]}, "notes_on_the_results": {"known_limit": "Where our DFT code holds a lanthanide's 4f shell in the core, it uses pslibrary's PAW files with an added f projector. That projector was set by agreement with VASP, so a repeat in VASP isn't wholly independent. "}, "run_times": ["melt and quench of 2 cells with the learned potential PET-MAD, 64 runs (164 atoms): 1,934 to 5,823 s each on 4 vCPUs (AMD EPYC, Intel Xeon).", "r²SCAN relaxation in VASP, 128 runs (164 atoms): 898 to 4,539 s each on 16 vCPUs (AMD EPYC, Intel Xeon).", "HSE06 single point in VASP, 4 runs (164 atoms): 1,324 to 2,390 s each on 16 vCPUs (AMD EPYC, Intel Xeon)."]}